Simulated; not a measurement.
{"formula": "Tl3Zn2PdF9", "space_group": "P-3m1", "property": "effective masses", "method": {"name": "r²SCAN without spin–orbit coupling or phonons, as the bare bands' conductivity masses, averaged over each edge's carriers at 300 K", "program": "The DFT code and BoltzTraP2 26.3.1"}, "notes": ["A carrier's mass is the harmonic mean over directions.", "The distance to the next band is the least at one k-point, among the states within 0.1 eV of the edge.", "The masses are averaged over magnetic domains.", "Spin–orbit coupling on its heavy atoms can change the masses markedly.", "The moments are held in their order, which a real crystal may have lost at 300 K. Another order, even of nearly the same energy, can halve or double a heavy mass.", "Values are capped at 50 mₑ. A heavier mass is only rough, and the interpolation's noise can make it far too light.", "The remaining notes are on the crystal's structure and ground state.", "r²SCAN can choose the wrong magnetic order, or give one to a crystal that really has none."], "caution": "Some of these results are doubtful; see the notes after them.", "values": {"electron_mass_mₑ": 4.0, "electron_masses_by_direction_mₑ": {"in the ab plane": 2.7, "along c": "over 50"}, "electron_density_of_states_mass_mₑ": 8.3, "effective_density_of_conduction_states_at_300_K_per_cm3": 5.9e+20, "distance_to_the_next_conduction_band_of_its_spin_eV": 0.09, "hole_mass_mₑ": 1.7, "hole_masses_by_direction_mₑ": {"in the ab plane": 1.6, "along c": 2.0}, "hole_density_of_states_mass_mₑ": 3.1, "effective_density_of_valence_states_at_300_K_per_cm3": 1.4e+20, "distance_to_the_next_valence_band_of_its_spin_eV": 0.19}, "structure": {"cell": {"a": 5.908, "c": 7.256}, "sites": [["Tl", "1a", 0, 0, 0], ["Tl", "2d", "1/3", "2/3", 0.337], ["Zn", "2d", "1/3", "2/3", 0.8432], ["Pd", "1b", 0, 0, 0.5], ["F", "3e", 0.5, 0, 0], ["F", "6i", 0.1731, 0.8269, 0.6769]], "relaxed_in": "r²SCAN", "starting_structure": "a calculated one from the Alexandria database"}, "ground_state": {"method": "r²SCAN", "program": "dft", "energy_above_hull_meV_per_atom": 6, "magnetic_order": "antiferromagnetic"}, "notes_on_the_results": {"notes": ["Electrons: 2.69 mₑ in the ab plane and 62 along c, with a harmonic mean of 3.96. Their density-of-states mass, with all bands and valleys, is 8.25 mₑ. At the edge's own wavevector, the next band of its spin lies 0.24 eV higher. Among the states within 0.1 eV of the edge, that vertical distance falls to about 0.09 eV.", "HSE06 puts a band edge in another valley, so the masses may differ from these.", "The gap of these bands, 1.89 eV, is well under HSE06's, 3.49, so their edges may be other states than the real ones, or have other shapes.", "The magnetic cell is twice as large as the crystal's primitive cell. That folds the bands, so the next band can be the same one, brought from another wavevector.", "The remaining notes are on the crystal's structure and ground state.", "A non-collinear magnetic order, of which none was calculated, is likely to be lower.", "Without a U, the gap in r²SCAN of a compound with moments on an open d shell can be several times too narrow."], "on_the_method": {"known_error": "We have no test on magnets or on bands as narrow as its electrons', whose masses depend strongly on the functional, and whose real carriers often hop as small polarons."}}, "run_times": {"this_property": ["r²SCAN single point with band energies, 6 runs (30 atoms, 144 k-points, spin-polarised): from 32 s (bands at 40 k-points) to 3.1 min (bands at 320 k-points) on 16 vCPUs, summing to 12 min.", "BoltzTraP2, band interpolation and Boltzmann transport (30 atoms, 10 bands, 552 irreducible k-points): 6 s on 4 vCPUs (AMD EPYC).", "Together these used 3.3 vCPU-hours."]}}